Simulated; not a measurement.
{"material": "amorphous SiO₂/largely crystalline HfO₂ with an oxide layer of 50% B and 50% Lu", "family": "dipole layers between amorphous silica and largely crystalline hafnia", "design": {"dopant": "B", "codopant": "Lu", "share": 50}, "added_cations_1e14_per_cm2": {"B": 3.63, "Lu": 3.63}, "method": "Learned potentials made this structure. NEP89 quenched the two films, and PET-MAD relaxed them, and then, with every mass set to 25 u, melted the middle of the stack at 5000 K, held it at 3200 K for 4.5 ps, cooled it to 1400 K in 9 ps and then to 100 K, and relaxed it. r²SCAN at 500 eV (PAW, Γ point, dipole correction) then relaxed it for up to 12 steps, towards 0.12 eV/Å. Atoms tagged 0 stayed where the potentials put them, and those tagged 2 moved as one body. The undoped stacks' and crystalline oxides' values were calculated beforehand in the DFT code, with the same PAW files. A threshold shift is the vacuum step of a blank, which is the same stack with a layer of HfO₂, less this stack's.", "check_against_measurements": "This method missed its check: for six elements, differences between mean shifts were 0.32 V off, where 0.25 was allowed and predicting no change gives 0.44. That supports a large change's direction, and not its size. The other quantities are unchecked. No measured shift was compared for B. No measured shift was compared for Lu.", "limits": "There is no silicon channel, gate metal or fixed charge, and the layer was put at the interface by hand. The potentials have no explicit long-range electrostatics. PET-MAD's energies favour large dipoles more than r²SCAN's do, so it probably exaggerates differences between layers. The slab's free faces can set its gap. The melt's height is fixed by an assumed volume for each oxide, which the added thickness mostly repeats.", "note": "This is one small glass. Its step scatters from glass to glass by 0.6 to 1.2 V, depending on the layer, so only the mean of many is a prediction. A state's shares are as the DFT code divides it among the atoms, and another division would give other shares.", "zero_of_the_shifts": "The blank only adds HfO₂ to HfO₂, which should shift nothing, yet its vacuum step lies 0.26 ± 0.05 V from that of the stack with no layer, for an unknown cause. So the zero of these shifts is unsure by about that much, and those from the blank were mostly more negative than the measured ones. This layer's mean shift is negative from the blank and positive from the stack with no layer, so the calculation doesn't show which way it moves a threshold.", "threshold_shift_of_all_cells_V": {"mean": -0.141, "standard_error": 0.079, "cells": 125, "mean_from_the_stack_with_no_layer": 0.133}, "r2SCAN": {"vacuum_step_hafnia_less_silica_eV": -1.867, "slab_gap_eV": 3.608, "highest_filled_state_shares": {"O": 0.92, "Si": 0.01, "Hf": 0.01, "Lu": 0.04, "B": 0.02}, "lowest_empty_state_shares": {"O": 0.39, "Si": 0.0, "Hf": 0.61, "Lu": 0.0, "B": 0.0}, "threshold_shift_V": 0.86, "largest_force_left_eV_per_angstrom": 0.071, "dopants": {"B": {"effective_coordination_number": 2.92, "oxygen_bond_angstrom": 1.369, "share_of_its_oxygens_on_Si": 0.18, "share_of_its_oxygens_on_Hf": 0.64}, "Lu": {"effective_coordination_number": 5.47, "oxygen_bond_angstrom": 2.225, "share_of_its_oxygens_on_Si": 0.44, "share_of_its_oxygens_on_Hf": 0.67}}, "Si_O_Si_bridges": 42, "oxygens_on_one_Si": 12, "O_O_bonds": 0}, "structure_from_the_learned_potentials": {"cell_angstrom": [10.5, 10.5, 29.0], "elements": "O Si O Si O O O O O O Si O Si O O O O Si O Si O O O Si O O Si O O O O Si Si Si O O Si O Si O O O O O O O Si Si Si O Si O Si Si O Si O O O O Si O Si Si O O O O O O Si O O Hf O O Hf Hf Hf Hf O Hf O O Hf O Hf Hf Hf Hf O Hf O O O Hf O O Hf Hf O O O O O O O O O O O Hf Hf O O O O O Hf O Hf Hf O Hf Hf O O O Hf O O O O O O O Hf O O O O O O O O O O O Lu O B Lu O O O O Lu O B O B O B Lu", "tags": "01110011101001001010010001100110000011100011000111010000011110111111101121121222211212222111122112211222212212121121222121121112222112111112121111111111111111111111", "positions_angstrom": [[3.092, 1.121, 7.743], [9.887, 8.923, 11.657], [5.488, 6.061, 9.693], [4.986, 9.519, 11.967], [2.183, 6.984, 5.952], [3.866, 6.94, 7.993], [1.568, 2.33, 9.578], [9.933, 8.137, 10.209], [3.94, 2.571, 10.52], [9.058, 6.115, 8.661], [2.128, 10.225, 11.447], [5.565, 9.463, 7.585], [1.804, 0.98, 8.709], [0.358, 5.632, 10.465], [3.583, 2.873, 5.929], [0.832, 9.074, 6.59], [7.968, 1.895, 13.276], [8.568, 6.41, 7.151], [2.07, 10.272, 9.793], [7.041, 9.083, 8.146], [3.903, 4.361, 8.226], [9.292, 7.951, 12.814], [1.005, 6.893, 8.264], [4.42, 4.039, 6.712], [9.868, 6.897, 6.261], [5.905, 9.647, 13.299], [5.315, 1.898, 10.978], [9.535, 0.22, 5.582], [8.294, 2.97, 8.212], [1.322, 10.029, 15.259], [2.481, 0.355, 17.632], [8.001, 0.454, 6.115], [0.483, 0.132, 6.317], [3.167, 1.306, 6.138], [6.786, 10.088, 5.377], [8.024, 4.979, 6.528], [1.722, 5.458, 11.34], [6.966, 8.522, 9.664], [7.792, 5.126, 12.007], [7.524, 7.674, 7.393], [7.779, 2.079, 5.936], [0.487, 0.898, 7.764], [5.186, 8.049, 11.363], [8.162, 4.38, 10.613], [7.997, 10.326, 7.644], [5.934, 3.531, 6.919], [3.774, 6.914, 6.348], [8.023, 2.961, 9.845], [2.37, 2.554, 10.968], [3.398, 9.576, 12.183], [7.532, 3.424, 6.86], [7.366, 6.653, 11.535], [3.947, 5.738, 9.099], [5.308, 9.598, 5.988], [4.627, 8.132, 5.636], [0.841, 7.464, 6.74], [4.285, 0.281, 5.57], [6.483, 2.455, 10.042], [5.351, 0.282, 10.978], [9.029, 10.296, 11.889], [9.154, 1.423, 12.212], [4.343, 5.45, 5.884], [10.344, 6.738, 9.432], [6.264, 7.257, 10.477], [8.993, 1.975, 10.67], [1.585, 6.304, 12.653], [1.934, 3.89, 11.711], [2.942, 5.834, 10.32], [8.888, 5.041, 13.209], [1.712, 0.873, 5.506], [8.481, 9.744, 19.611], [6.341, 4.508, 12.477], [3.657, 3.05, 21.616], [6.644, 6.507, 19.399], [9.958, 9.071, 19.39], [8.858, 8.297, 23.571], [1.691, 1.382, 16.109], [10.155, 3.046, 23.199], [2.243, 8.298, 22.098], [4.907, 3.046, 23.2], [6.378, 10.046, 21.808], [2.455, 4.527, 16.256], [1.631, 3.153, 17.53], [8.907, 6.545, 21.613], [6.452, 0.836, 18.204], [8.857, 1.299, 23.57], [10.154, 6.545, 23.198], [10.156, 10.045, 23.2], [7.492, 1.296, 22.095], [1.156, 3.049, 19.427], [2.112, 6.241, 17.892], [4.883, 3.299, 19.556], [6.128, 1.647, 16.428], [8.907, 10.045, 21.613], [3.609, 8.299, 23.574], [6.024, 3.88, 16.529], [7.705, 0.72, 19.914], [3.608, 4.803, 23.575], [2.242, 4.799, 22.099], [3.339, 6.393, 19.434], [4.247, 3.746, 17.752], [0.799, 4.796, 23.621], [3.608, 1.299, 23.573], [8.858, 4.798, 23.571], [1.13, 6.548, 21.81], [6.81, 5.602, 17.659], [8.908, 3.046, 21.612], [6.051, 8.295, 23.619], [9.705, 6.112, 18.308], [6.38, 3.046, 21.81], [10.229, 1.56, 15.993], [4.906, 10.045, 23.2], [7.65, 8.274, 14.097], [4.804, 1.233, 19.455], [6.05, 1.296, 23.621], [8.116, 3.788, 16.349], [1.129, 3.046, 21.811], [1.129, 10.048, 21.811], [7.493, 4.796, 22.095], [6.606, 2.96, 18.574], [2.242, 1.298, 22.099], [0.492, 7.554, 18.574], [1.715, 7.62, 15.128], [7.492, 8.297, 22.096], [3.308, 10.342, 19.276], [2.38, 8.26, 19.77], [2.788, 2.838, 15.295], [3.657, 10.048, 21.615], [4.906, 6.546, 23.199], [6.378, 6.546, 21.808], [3.658, 6.549, 21.615], [7.684, 4.95, 20.004], [4.889, 7.48, 18.623], [0.8, 8.297, 23.623], [9.802, 3.097, 19.018], [2.107, 1.352, 19.998], [8.606, 4.44, 18.22], [5.905, 3.384, 14.553], [2.302, 4.653, 19.996], [0.8, 1.296, 23.623], [6.314, 6.879, 14.73], [6.05, 4.795, 23.621], [7.766, 10.064, 14.976], [5.011, 9.708, 17.997], [10.382, 2.047, 13.021], [0.906, 9.345, 11.984], [5.041, 5.292, 19.878], [5.418, 2.301, 12.594], [9.447, 9.944, 16.218], [8.072, 10.021, 17.922], [1.363, 8.733, 15.728], [0.156, 6.58, 14.123], [7.476, 8.394, 19.927], [4.609, 5.566, 15.891], [0.678, 8.664, 16.999], [2.161, 1.27, 11.92], [6.372, 1.04, 14.34], [9.101, 7.894, 15.357], [4.978, 8.397, 17.568], [5.005, 7.98, 16.301], [5.296, 6.749, 15.616], [0.706, 4.748, 15.298], [5.892, 3.481, 13.204], [9.562, 3.258, 14.57]]}, "structure_after_r2SCAN": {"cell_angstrom": [10.5, 10.5, 29.0], "elements": "O Si O Si O O O O O O Si O Si O O O O Si O Si O O O Si O O Si O O O O Si Si Si O O Si O Si O O O O O O O Si Si Si O Si O Si Si O Si O O O O Si O Si Si O O O O O O Si O O Hf O O Hf Hf Hf Hf O Hf O O Hf O Hf Hf Hf Hf O Hf O O O Hf O O Hf Hf O O O O O O O O O O O Hf Hf O O O O O Hf O Hf Hf O Hf Hf O O O Hf O O O O O O O Hf O O O O O O O O O O O Lu O B Lu O O O O Lu O B O B O B Lu", "tags": "01110011101001001010010001100110000011100011000111010000011110111111101121121222211212222111122112211222212212121121222121121112222112111112121111111111111111111111", "positions_angstrom": [[3.092, 1.121, 7.743], [9.853, 8.903, 11.582], [5.521, 5.989, 9.628], [4.881, 9.425, 11.814], [2.183, 6.984, 5.952], [3.866, 6.94, 7.993], [1.531, 2.317, 9.585], [9.967, 8.109, 10.16], [3.928, 2.552, 10.394], [9.058, 6.115, 8.661], [2.09, 10.225, 11.434], [5.565, 9.463, 7.585], [1.804, 0.98, 8.709], [0.363, 5.554, 10.406], [3.583, 2.873, 5.929], [0.832, 9.074, 6.59], [7.916, 1.842, 13.123], [8.568, 6.41, 7.151], [2.054, 10.265, 9.785], [7.041, 9.083, 8.146], [3.903, 4.361, 8.226], [9.263, 7.896, 12.703], [1.005, 6.893, 8.264], [4.42, 4.039, 6.712], [9.868, 6.897, 6.261], [5.864, 9.512, 13.098], [5.263, 1.791, 10.83], [9.535, 0.22, 5.582], [8.294, 2.97, 8.212], [1.215, 9.859, 15.063], [2.412, 0.22, 17.341], [8.001, 0.454, 6.115], [0.483, 0.132, 6.317], [3.167, 1.306, 6.138], [6.786, 10.088, 5.377], [8.024, 4.979, 6.528], [1.719, 5.422, 11.298], [6.98, 8.494, 9.664], [7.66, 5.068, 11.948], [7.524, 7.674, 7.393], [7.779, 2.079, 5.936], [0.487, 0.898, 7.764], [5.023, 7.974, 11.161], [8.085, 4.364, 10.556], [7.997, 10.326, 7.644], [5.934, 3.531, 6.919], [3.774, 6.914, 6.348], [8.007, 2.926, 9.814], [2.388, 2.54, 10.936], [3.322, 9.502, 12.168], [7.532, 3.424, 6.86], [7.24, 6.633, 11.573], [3.947, 5.738, 9.099], [5.308, 9.598, 5.988], [4.627, 8.132, 5.636], [0.841, 7.464, 6.74], [4.285, 0.281, 5.57], [6.501, 2.322, 9.982], [5.21, 0.176, 10.801], [8.926, 10.238, 11.737], [9.126, 1.343, 12.104], [4.343, 5.45, 5.884], [10.357, 6.7, 9.413], [6.222, 7.223, 10.41], [9.034, 1.975, 10.6], [1.527, 6.285, 12.59], [1.981, 3.873, 11.698], [2.956, 5.839, 10.323], [8.753, 4.976, 13.147], [1.712, 0.873, 5.506], [8.292, 9.518, 19.36], [6.22, 4.39, 12.328], [3.452, 2.815, 21.35], [6.465, 6.279, 19.148], [9.761, 8.834, 19.141], [8.653, 8.062, 23.304], [1.596, 1.244, 15.828], [9.949, 2.81, 22.932], [2.038, 8.063, 21.831], [4.701, 2.811, 22.934], [6.173, 9.811, 21.542], [2.351, 4.382, 16.004], [1.528, 2.965, 17.269], [8.702, 6.31, 21.346], [6.271, 0.61, 17.957], [8.652, 1.064, 23.304], [9.949, 6.31, 22.932], [9.951, 9.81, 22.933], [7.286, 1.061, 21.828], [1.02, 2.814, 19.138], [1.952, 6.02, 17.635], [4.765, 3.074, 19.335], [5.939, 1.444, 16.209], [8.701, 9.81, 21.347], [3.404, 8.064, 23.307], [5.873, 3.691, 16.329], [7.512, 0.492, 19.674], [3.403, 4.567, 23.308], [2.037, 4.564, 21.832], [3.172, 6.151, 19.176], [4.115, 3.578, 17.546], [0.594, 4.561, 23.354], [3.403, 1.064, 23.307], [8.653, 4.562, 23.305], [0.924, 6.313, 21.543], [6.659, 5.389, 17.419], [8.703, 2.811, 21.346], [5.846, 8.06, 23.352], [9.576, 5.864, 18.093], [6.175, 2.81, 21.543], [10.128, 1.409, 15.828], [4.701, 9.81, 22.933], [7.559, 8.102, 13.917], [4.624, 1.021, 19.213], [5.845, 1.06, 23.355], [7.98, 3.55, 16.16], [0.924, 2.811, 21.545], [0.924, 9.813, 21.544], [7.288, 4.561, 21.829], [6.467, 2.73, 18.348], [2.036, 1.062, 21.832], [0.345, 7.337, 18.34], [1.622, 7.446, 15.015], [7.286, 8.061, 21.829], [3.135, 10.137, 18.998], [2.185, 8.015, 19.512], [2.71, 2.707, 15.043], [3.452, 9.812, 21.348], [4.7, 6.31, 22.932], [6.173, 6.31, 21.542], [3.453, 6.314, 21.348], [7.495, 4.713, 19.756], [4.722, 7.243, 18.368], [0.595, 8.061, 23.356], [9.664, 2.857, 18.775], [1.904, 1.095, 19.731], [8.464, 4.204, 18.017], [5.812, 3.251, 14.383], [2.097, 4.441, 19.738], [0.595, 1.06, 23.356], [6.19, 6.713, 14.539], [5.845, 4.56, 23.354], [7.724, 9.92, 14.751], [4.857, 9.477, 17.777], [10.359, 1.893, 12.957], [0.822, 9.421, 11.973], [4.868, 5.067, 19.656], [5.353, 2.15, 12.449], [9.36, 9.805, 16.034], [7.901, 9.82, 17.677], [1.27, 8.58, 15.571], [0.027, 6.448, 14.003], [7.274, 8.177, 19.663], [4.446, 5.388, 15.647], [0.574, 8.535, 16.837], [2.231, 1.264, 11.913], [6.328, 0.894, 14.144], [8.958, 7.712, 15.224], [4.804, 8.175, 17.328], [4.806, 7.794, 16.054], [5.137, 6.57, 15.376], [0.567, 4.59, 15.109], [5.797, 3.344, 13.043], [9.448, 3.134, 14.453]]}, "run_times": ["melt and quench of 2 cells with the learned potential PET-MAD, 64 runs (164 atoms): 3,859 to 5,714 s each on 4 vCPUs (AMD EPYC, Intel Xeon).", "r²SCAN relaxation, 127 runs (164 atoms): 118 to 786 s each on 16 vCPUs (AMD EPYC, Intel Xeon).", "HSE06 single point, 4 runs (164 atoms): 453 to 815 s each on 16 vCPUs (AMD EPYC, Intel Xeon)."]}